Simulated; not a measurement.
{"formula": "In3Ga13", "space_group": "Pmm2", "property": "electric field gradients and quadrupole couplings", "method": {"name": "r²SCAN", "program": "dft", "known_error": "In our tests on 74 crystals, 83 quadrupole couplings of various elements lay typically 10% from the measured ones, and within 25% four times in five, though small ones can be far off."}, "notes": ["The gradients are for atoms at rest. Vzz is the tensor's principal value of largest size. A coupling is the size of eQVzz/h, for the isotope's tabulated quadrupole moment Q (Stone, IAEA, INDC(NDS)-0833, 2021). A site's number counts its element's sites in the structure's order.", "Spin–orbit coupling is left out, which can move the gradients at and beside In. In our tests it moved some heavy elements' by next to nothing, and Bi's in Bi₂Se₃ by over half."], "caution": "Some of these results are doubtful; see the notes after them.", "values": {"sites": {"In1": {"Vzz_1e21_V_per_m2": null}, "In2": {"Vzz_1e21_V_per_m2": 4.12, "asymmetry": 0.73, "isotope": "115In", "quadrupole_coupling_size_MHz": 76.9, "highest_NQR_line_MHz": 12.2}, "Ga1": {"Vzz_1e21_V_per_m2": -2.28, "asymmetry": 0.73, "Vzz_axis": "along b", "isotope": "69Ga", "quadrupole_coupling_size_MHz": 9.43, "highest_NQR_line_MHz": 5.12}, "Ga2": {"Vzz_1e21_V_per_m2": 1.74, "asymmetry": 0.65, "Vzz_axis": "along c (towards a neighbouring Ga)", "isotope": "69Ga", "quadrupole_coupling_size_MHz": 7.2, "highest_NQR_line_MHz": 3.85}, "Ga3": {"Vzz_1e21_V_per_m2": 2.0, "asymmetry": 0.51, "Vzz_axis": "along c (towards a neighbouring Ga)", "isotope": "69Ga", "quadrupole_coupling_size_MHz": 8.26, "highest_NQR_line_MHz": 4.3}, "Ga4": {"Vzz_1e21_V_per_m2": 2.75, "asymmetry": 0.32, "Vzz_axis": "along c", "isotope": "69Ga", "quadrupole_coupling_size_MHz": 11.4, "highest_NQR_line_MHz": 5.78}, "Ga5": {"Vzz_1e21_V_per_m2": -3.24, "asymmetry": 0.93, "Vzz_axis": "along b", "isotope": "69Ga", "quadrupole_coupling_size_MHz": 13.4, "highest_NQR_line_MHz": 7.59}, "Ga6": {"Vzz_1e21_V_per_m2": 4.16, "asymmetry": 0.31, "Vzz_axis": "at 73° to its shortest bond (to Ga)", "isotope": "69Ga", "quadrupole_coupling_size_MHz": 17.2, "highest_NQR_line_MHz": 8.73}, "Ga7": {"Vzz_1e21_V_per_m2": -2.79, "asymmetry": 0.68, "Vzz_axis": "along b", "isotope": "69Ga", "quadrupole_coupling_size_MHz": 11.5, "highest_NQR_line_MHz": 6.19}}}, "structure": {"cell": {"a": 5.672, "b": 7.981, "c": 7.032}, "sites": [["In", "1a", 0, 0, 0], ["In", "2h", 0.5, 0.2581, 0.1802], ["Ga", "1a", 0, 0, 0.4424], ["Ga", "1c", 0.5, 0, 0.4718], ["Ga", "1c", 0.5, 0, 0.8921], ["Ga", "2f", 0.2411, 0.5, 0.9236], ["Ga", "2f", 0.2648, 0.5, 0.4769], ["Ga", "2g", 0, 0.3068, 0.2334], ["Ga", "4i", 0.2366, 0.2271, 0.6904]], "relaxed_in": "r²SCAN", "starting_structure": "a calculated one from the Alexandria database"}, "ground_state": {"method": "r²SCAN", "program": "dft", "energy_above_hull_meV_per_atom": 89, "magnetic_order": "none"}, "notes_on_the_results": {"notes": ["In 10²¹ V/m², Vzz comes out as −0.21 (asymmetry 0.29) at In1. That isn't given as a value, since it changes much with the k-points.", "At Ga3, a coarser mesh of k-points changes the gradient by 5%.", "At Ga6, a coarser mesh of k-points changes the gradient by 6%.", "By Löwdin's projections, Ga5's p orbital along the axis of Vzz holds 0.68 electrons, and the two across it 0.61 each on average; Ga6's p orbital along the axis of Vzz holds 0.55 electrons, and the two across it 0.66 each on average; Ga7's p orbital along the axis of Vzz holds 0.65 electrons, and the two across it 0.60 each on average. These counts move charge from anions to cations, so they compare only between sites with like neighbours, and to about 0.03 electron. In our tests an imbalance of under 0.2 electron followed the gradient poorly.", "At In2, a coarser mesh of k-points may change the gradient by up to a quarter, or by 0.04 × 10²¹ V/m² where it is small.", "Where the asymmetry is near 1, Vzz's sign and axis say little.", "The remaining notes are on the crystal's structure and ground state.", "The crystal's relaxation began in space group Pm with 16 atoms in the primitive cell, and ended within 0.03 Å of the higher symmetry of space group Pmm2."]}, "run_times": {"this_property": ["r²SCAN single point with electric field gradients, 2 runs (16 atoms): 20 s (280 k-points) and 68 s (588 k-points) on 16 vCPUs.", "r²SCAN single point (16 atoms, 280 k-points): 37 s on 16 vCPUs (AMD EPYC).", "Together these used 33 vCPU-minutes."]}}